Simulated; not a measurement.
{"formula": "C10H10N5O6V", "space_group": "P-1", "property": "effective masses", "method": {"name": "r²SCAN+rVV10 without spin–orbit coupling or phonons, as the bare bands' conductivity masses, averaged over each edge's carriers at 300 K", "program": "The DFT code and BoltzTraP2 26.3.1"}, "notes": ["A carrier's mass is the harmonic mean over directions.", "The distance to the next band is the least at one k-point, among the states within 0.1 eV of the edge.", "A density-of-states mass gives the effective density of states at 300 K, and can lie under the conductivity mass where a band isn't parabolic.", "Coordinates of k are in the reciprocal axes of the conventional cell.", "The remaining notes are on the crystal's structure and ground state.", "In a crystal of molecules, the gap in r²SCAN+rVV10 was typically 35 to 45% narrower than by G₀W₀ in our tests."], "values": {"electron_mass_mₑ": 12, "electron_masses_by_direction_mₑ": {"at 3° from a": 7.0, "at 16° from c": 16, "at 15° from the normal to the ac plane": 18}, "electron_density_of_states_mass_mₑ": 6.9, "effective_density_of_conduction_states_at_300_K_per_cm3": 4.5e+20, "conduction_bottom_at": "zone-boundary point k = (0, 0.5, 0)", "distance_to_the_next_conduction_band_eV": 0.01, "hole_mass_mₑ": 6.0, "hole_masses_by_direction_mₑ": {"at 20° from the normal to the ac plane": 3.0, "at 23° from a": 8.5, "at 16° from [1−11]": 20}, "hole_density_of_states_mass_mₑ": 6.1, "effective_density_of_valence_states_at_300_K_per_cm3": 3.8e+20, "valence_top_at": "zone-boundary point k = (0.5, 0.5, 0.5)", "distance_to_the_next_valence_band_eV": 0.0}, "structure": {"cell": {"a": 7.684, "b": 8.076, "c": 12.074, "alpha": 75.02, "beta": 85.2, "gamma": 65.04}, "sites": [["V", "2i", 0.1457, 0.0159, 0.2135], ["C", "2i", 0.2129, 0.8047, 0.4509], ["C", "2i", 0.2321, 0.4119, 0.7675], ["C", "2i", 0.2276, 0.2622, 0.3694], ["C", "2i", 0.2346, 0.975, 0.4626], ["C", "2i", 0.2503, 0.1265, 0.8729], ["C", "2i", 0.253, 0.2917, 0.4746], ["C", "2i", 0.2633, 1.0037, 0.5671], ["C", "2i", 0.4232, 0.3287, 0.7376], ["C", "2i", 0.4266, 0.1566, 0.1054], ["C", "2i", 0.4424, 0.0447, 0.8463], ["O", "2i", 0.0749, 0.8275, 0.7842], ["O", "2i", 0.1486, 0.9121, 0.1141], ["O", "2i", 0.1679, 0.8127, 0.3475], ["O", "2i", 0.2355, 0.6721, 0.5337], ["O", "2i", 0.2469, 0.2001, 0.1267], ["O", "2i", 0.4888, 0.2696, 0.0488], ["N", "2i", 0.1467, 0.312, 0.8358], ["N", "2i", 0.1882, 0.6321, 0.0129], ["N", "2i", 0.2196, 0.1031, 0.3644], ["N", "2i", 0.273, 0.1621, 0.573], ["N", "2i", 0.4724, 0.8536, 0.2206], ["H", "2i", 0.0727, 0.6198, 0.0583], ["H", "2i", 0.1521, 0.695, 0.9268], ["H", "2i", 0.1506, 0.5627, 0.7372], ["H", "2i", 0.1815, 0.0435, 0.9275], ["H", "2i", 0.2214, 0.7217, 0.0457], ["H", "2i", 0.2123, 0.3671, 0.2893], ["H", "2i", 0.2562, 0.423, 0.4795], ["H", "2i", 0.2733, 0.8986, 0.6463], ["H", "2i", 0.3026, 0.5012, 0.0229], ["H", "2i", 0.4913, 0.4108, 0.6815]], "relaxed_in": "r²SCAN+rVV10", "starting_structure": "a measured one from the Crystallography Open Database"}, "ground_state": {"method": "r²SCAN+rVV10", "program": "dft", "energy_above_hull_meV_per_atom": 200, "magnetic_order": "none"}, "notes_on_the_results": {"notes": ["The remaining notes are on the crystal's structure and ground state.", "Its volume ends 5% smaller than in the measured structure from which it began. The calculation leaves out thermal and zero-point expansion."], "on_the_method": {"known_error": "We have no test on crystals of molecules or on bands as narrow as its electrons' and holes', whose masses depend strongly on the functional, and whose real carriers often hop as small polarons."}}, "run_times": {"this_property": ["r²SCAN+rVV10 single point with band energies, 5 runs (64 atoms, 18 k-points): from 26 s (bands at 68 k-points) to 71 s (bands at 320 k-points) on 16 vCPUs, summing to 4.3 min.", "BoltzTraP2, band interpolation and Boltzmann transport (64 atoms, 8 bands, 362 irreducible k-points): 5 s on 4 vCPUs (AMD EPYC).", "Together these used 69 vCPU-minutes."]}}